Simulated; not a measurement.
{"formula": "Tl2CdBr3Cl", "space_group": "Immm", "property": "band gap", "method": {"name": "HSE06, without phonons or spin–orbit coupling, but for the values that name the coupling", "program": "dft", "known_error": "In our tests on 150 semiconductors to which it gave 1 to 4 eV, HSE06 missed the measured gap by 0.3 eV on average, and was up to about 1 eV too narrow in ionic ones."}, "notes": ["HSE06's band edges were sought on its k-mesh, at points where the ground state's bands lie at or near their edges, and where its own levels pointed to a narrower gap. So a place that symmetry doesn't fix is usually taken from those bands, and is only rough.", "The change that spin–orbit coupling makes to the gap is from HSE06 made self-consistent with it.", "In our tests on five halides of Tl or Pb, HSE06's gap with the coupling was 0.4 to 1.0 eV narrower than the measured one.", "Coordinates of k are in the reciprocal axes of the conventional cell."], "values": {"band_gap_eV": 3.17, "gap_type": "indirect", "valence_top_at": "near k = (0.45, 0, 0)", "conduction_bottom_at": "Γ", "least_direct_gap_eV": 3.45, "least_direct_gap_at": "zone-boundary point k = (0, 0, 1)", "band_gap_with_spin_orbit_eV": 3.07, "least_direct_gap_with_spin_orbit_eV": 3.36}, "structure": {"cell": {"a": 5.143, "b": 5.379, "c": 16.378}, "sites": [["Tl", "4i", 0, 0, 0.3614], ["Cd", "2a", 0, 0, 0], ["Br", "2d", 0.5, 0, 0.5], ["Br", "4i", 0, 0, 0.1677], ["Cl", "2b", 0, 0.5, 0.5]], "relaxed_in": "r²SCAN+rVV10", "starting_structure": "a calculated one from the Alexandria database"}, "ground_state": {"method": "r²SCAN+rVV10", "program": "dft", "energy_above_hull_meV_per_atom": 56, "band_gap_eV": 2.66, "band_gap_with_spin_orbit_eV": 2.56, "magnetic_order": "none"}, "run_times": {"this_property": ["HSE06 single point with band energies, 2 runs (7 atoms): 10 s (15 k-points, bands at 2 k-points) and 26 s (64 k-points, bands at 5 k-points) on 16 vCPUs (Intel Xeon).", "HSE06+SOC single point with band energies (7 atoms, 15 k-points, bands at 2 k-points): 59 s on 16 vCPUs (Intel Xeon).", "Together these used 25 vCPU-minutes."]}}